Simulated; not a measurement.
{"material": "amorphous Sr₀.₆Ti₀.₄O₁.₄ on 4H-SiC", "family": "amorphous insulators on GaN and silicon carbide", "design": {"channel": "4H-SiC", "host": "Sr", "guest": "Ti", "share": 0.4, "nitrogen": 0}, "what": "one cell of amorphous Sr₀.₆Ti₀.₄O₁.₄", "formula": "Sr26Ti17O60", "method": "Quenched from the melt with the learned potential PET-MAD, which also gave the vibrations, and relaxed with its cell in r²SCAN (our DFT code). The gap with vibrations is from one snapshot, so its difference from the gap at rest is noisy. A gap is at Γ. It passes over one filled level for every 20 anions, and up to as many empty ones that are spread over fewer than ten atoms. The optical permittivity is from r²SCAN in VASP.", "check_against_measurements": {"summary": "Barriers for holes were compared with 18 photoemission values from three groups, mostly of simple oxides on GaN. A change of insulator within one group's values was 0.63 eV off, against 1.03 eV for predicting no change, but among the metal oxides alone it was hardly better than predicting no change. Barriers for electrons failed the same check (1.6 eV off, no better than no change), and oxynitrides, the interface's own dipole and the other properties are unchecked.", "properties": {"barrier for holes": {"bar": "missed, with an error in a change of 0.63 eV, where 0.5 was allowed and predicting no change gives 1.03", "least_change_taken_as_resolved": "0.65 eV"}}, "failed": {"barrier for electrons": "an error in a change of 1.63 eV, against a bar of 0.50 and 1.60 for predicting no change"}}, "known_limit": "Against 12 measured cases on GaN and SiC, ten of this method's conduction edges were within about 0.8 eV, as often high as low. MgO's was about 3 eV too low, and that of an oxide of Al and Ti 1.5 eV too high. So a change in the barrier for electrons between insulators was no better than predicting none.", "caveats": ["By our own rule, a cell is partly crystallised if its cations' strongest Bragg peak is over half a perfect crystal's. Glassy ones have 0.15 to 0.4 of it, and some lie between.", "The hybrid's gaps of these glasses can miss those of real films by about 2 eV either way. Silica's is 9.9 eV against a measured 8.9 (Afanas'ev and Stesmans, 2000), and MgO's barriers on GaN are 2.3 eV for holes and 0.1 for electrons, against a measured 1.2 and 2.8 (Supardan and colleagues, 2019)."], "quench_ps": 13.8, "partly_crystallised": false, "density_g_cm3": 3.678, "optical_permittivity_zz": 3.093, "gap_ev": {"r2scan": 3.744, "hse06": 4.775, "dielectric_dependent_pbe0": 6.159, "dielectric_dependent_pbe0_with_vibrations": 6.075}, "cations": {"Sr": {"anions_around": 5.962, "median_bond_angstrom": 2.555}, "Ti": {"anions_around": 4.176, "median_bond_angstrom": 1.82}}, "largest_force_left_ev_angstrom": 0.047, "structure_from_learned_potential": {"lattice_angstrom": [[12.211, 0.0, 0.0], [0.0, 12.211, 0.0], [0.0, 0.0, 12.211]], "sites_fractional": [["O", 0.2926, 0.0593, 0.5291], ["Sr", 0.8597, 0.3341, 0.1182], ["Sr", 0.8942, 0.3688, 0.5648], ["Sr", 0.0608, 0.0185, 0.1965], ["O", 0.4571, 0.2964, 0.255], ["O", 0.5774, 0.4, 0.4907], ["Ti", 0.5653, 0.798, 0.4707], ["Sr", 0.8124, 0.9107, 0.3004], ["Sr", 0.8864, 0.6641, 0.564], ["Ti", 0.3925, 0.4942, 0.7032], ["O", 0.2248, 0.8813, 0.6579], ["O", 0.1604, 0.4692, 0.2861], ["Sr", 0.6198, 0.0575, 0.9875], ["Sr", 0.2182, 0.2777, 0.2315], ["O", 0.2945, 0.4251, 0.6199], ["O", 0.5611, 0.2087, 0.8785], ["O", 0.7843, 0.7321, 0.7126], ["O", 0.6314, 0.5959, 0.9066], ["Sr", 0.6898, 0.5815, 0.3082], ["O", 0.031, 0.1693, 0.5395], ["Sr", 0.3201, 0.4866, 0.9687], ["Sr", 0.1062, 0.9732, 0.5283], ["O", 0.1895, 0.8628, 0.8656], ["O", 0.4855, 0.5273, 0.2611], ["O", 0.3273, 0.2897, 0.9335], ["Ti", 0.9289, 0.3618, 0.8262], ["O", 0.6467, 0.672, 0.1266], ["Ti", 0.0901, 0.8013, 0.7387], ["O", 0.8345, 0.7152, 0.335], ["Sr", 0.1242, 0.5133, 0.7075], ["O", 0.966, 0.0134, 0.3792], ["O", 0.1036, 0.6997, 0.6317], ["Ti", 0.1081, 0.5153, 0.1493], ["O", 0.7884, 0.1469, 0.0949], ["Ti", 0.8809, 0.102, 0.9881], ["O", 0.1622, 0.0924, 0.7683], ["O", 0.5198, 0.4439, 0.0439], ["Sr", 0.6003, 0.7031, 0.7374], ["O", 0.8394, 0.2838, 0.7406], ["Ti", 0.6944, 0.8019, 0.0524], ["O", 0.0104, 0.7318, 0.8429], ["Ti", 0.2465, 0.97, 0.777], ["Sr", 0.8412, 0.611, 0.8708], ["O", 0.4271, 0.6579, 0.0312], ["Ti", 0.964, 0.1621, 0.4027], ["O", 0.0537, 0.6727, 0.3808], ["Sr", 0.847, 0.8709, 0.8258], ["O", 0.9889, 0.8235, 0.208], ["O", 0.3058, 0.582, 0.785], ["Sr", 0.1506, 0.2156, 0.936], ["O", 0.829, 0.7771, 0.0026], ["O", 0.8022, 0.0549, 0.8724], ["Ti", 0.9594, 0.6942, 0.2654], ["O", 0.193, 0.6223, 0.1018], ["O", 0.5017, 0.1117, 0.4359], ["O", 0.0653, 0.4758, 0.5163], ["O", 0.9515, 0.227, 0.9445], ["O", 0.2452, 0.886, 0.1218], ["O", 0.9323, 0.4895, 0.7414], ["Sr", 0.3935, 0.434, 0.4349], ["O", 0.0717, 0.3215, 0.7776], ["O", 0.6773, 0.3888, 0.225], ["O", 0.4717, 0.5795, 0.6114], ["O", 0.4671, 0.4087, 0.8031], ["O", 0.8429, 0.4223, 0.9413], ["Sr", 0.3965, 0.8423, 0.959], ["Sr", 0.3495, 0.6791, 0.2378], ["Sr", 0.0711, 0.8029, 0.02], ["Ti", 0.5318, 0.4034, 0.192], ["O", 0.1361, 0.3968, 0.0692], ["O", 0.3238, 0.046, 0.2894], ["Sr", 0.664, 0.3822, 0.8444], ["Ti", 0.3551, 0.1272, 0.4163], ["O", 0.6543, 0.9029, 0.4174], ["Sr", 0.473, 0.0351, 0.6356], ["O", 0.8329, 0.2263, 0.4201], ["Sr", 0.5263, 0.9649, 0.2775], ["O", 0.3889, 0.9751, 0.8107], ["O", 0.9982, 0.9112, 0.6915], ["Sr", 0.6404, 0.2541, 0.3815], ["Ti", 0.1357, 0.5517, 0.4142], ["O", 0.6782, 0.5081, 0.6918], ["Sr", 0.2138, 0.2405, 0.6224], ["O", 0.212, 0.1211, 0.1032], ["O", 0.5027, 0.8339, 0.6012], ["O", 0.3894, 0.1993, 0.7073], ["O", 0.2729, 0.6032, 0.4301], ["O", 0.4569, 0.7957, 0.3668], ["O", 0.6107, 0.8464, 0.9367], ["Ti", 0.3091, 0.0167, 0.14], ["O", 0.9646, 0.5683, 0.172], ["O", 0.2902, 0.2597, 0.421], ["O", 0.4457, 1.0, 0.0856], ["Sr", 0.3232, 0.7262, 0.5807], ["Ti", 0.431, 0.2603, 0.8332], ["Sr", 0.9622, 0.1222, 0.7339], ["O", 0.0344, 0.2077, 0.2788], ["O", 0.6334, 0.6645, 0.4878], ["O", 0.7804, 0.5067, 0.4861], ["Ti", 0.644, 0.5174, 0.5532], ["O", 0.9835, 0.9979, 0.0193], ["O", 0.6824, 0.9147, 0.1493], ["Ti", 0.5588, 0.5924, 0.0307]]}, "structure_after_r2scan": {"lattice_angstrom": [[12.085, 0.295, 0.378], [0.295, 12.548, -0.198], [0.378, -0.198, 12.086]], "sites_fractional": [["O", 0.2977, 0.0685, 0.536], ["Sr", 0.8748, 0.3317, 0.1154], ["Sr", 0.8771, 0.3767, 0.5729], ["Sr", 0.0636, 0.0168, 0.2035], ["O", 0.4695, 0.3128, 0.2456], ["O", 0.5731, 0.3903, 0.4766], ["Ti", 0.565, 0.7887, 0.4754], ["Sr", 0.8087, 0.9221, 0.3165], ["Sr", 0.8678, 0.6557, 0.5413], ["Ti", 0.394, 0.4863, 0.6936], ["O", 0.2294, 0.8825, 0.6484], ["O", 0.1389, 0.4692, 0.2985], ["Sr", 0.6212, 0.0706, 0.9976], ["Sr", 0.1963, 0.278, 0.2412], ["O", 0.2932, 0.4221, 0.6167], ["O", 0.5662, 0.2156, 0.8842], ["O", 0.7816, 0.7198, 0.71], ["O", 0.6357, 0.5969, 0.8943], ["Sr", 0.7055, 0.5844, 0.2919], ["O", 0.032, 0.1697, 0.5473], ["Sr", 0.3371, 0.4962, 0.963], ["Sr", 0.1161, 0.9791, 0.5266], ["O", 0.1761, 0.8599, 0.8569], ["O", 0.501, 0.5369, 0.2545], ["O", 0.3284, 0.3031, 0.9421], ["Ti", 0.9357, 0.3648, 0.83], ["O", 0.6571, 0.6803, 0.1169], ["Ti", 0.0925, 0.7998, 0.7271], ["O", 0.8294, 0.7288, 0.3412], ["Sr", 0.1198, 0.5247, 0.7117], ["O", 0.9649, 0.013, 0.3918], ["O", 0.1279, 0.6976, 0.6206], ["Ti", 0.0977, 0.5088, 0.1592], ["O", 0.7841, 0.151, 0.1051], ["Ti", 0.8822, 0.0994, 0.9958], ["O", 0.155, 0.0887, 0.7698], ["O", 0.5367, 0.4556, 0.0339], ["Sr", 0.5987, 0.6838, 0.7232], ["O", 0.8472, 0.286, 0.7482], ["Ti", 0.7016, 0.8123, 0.0566], ["O", 0.0112, 0.7256, 0.8278], ["Ti", 0.2389, 0.9643, 0.7753], ["Sr", 0.8439, 0.6138, 0.8737], ["O", 0.4333, 0.6678, 0.0316], ["Ti", 0.9568, 0.158, 0.4189], ["O", 0.0491, 0.6833, 0.3853], ["Sr", 0.8333, 0.8659, 0.8119], ["O", 0.9881, 0.8328, 0.2117], ["O", 0.3096, 0.579, 0.7815], ["Sr", 0.1555, 0.219, 0.9396], ["O", 0.8393, 0.7874, 0.9974], ["O", 0.8064, 0.0493, 0.8813], ["Ti", 0.9609, 0.7086, 0.2697], ["O", 0.2075, 0.5867, 0.108], ["O", 0.501, 0.1113, 0.4145], ["O", 0.0461, 0.498, 0.5251], ["O", 0.9518, 0.2167, 0.944], ["O", 0.2463, 0.8966, 0.1142], ["O", 0.9294, 0.4834, 0.7447], ["Sr", 0.3898, 0.4253, 0.4225], ["O", 0.0868, 0.3351, 0.7931], ["O", 0.6914, 0.3933, 0.2138], ["O", 0.4757, 0.5669, 0.5988], ["O", 0.4694, 0.4057, 0.7945], ["O", 0.8473, 0.4278, 0.9489], ["Sr", 0.4073, 0.8495, 0.9587], ["Sr", 0.3508, 0.6714, 0.2408], ["Sr", 0.0504, 0.8115, 0.0097], ["Ti", 0.5472, 0.4124, 0.1823], ["O", 0.0914, 0.3815, 0.0924], ["O", 0.3089, 0.0388, 0.2972], ["Sr", 0.6684, 0.3852, 0.8448], ["Ti", 0.3519, 0.1281, 0.4137], ["O", 0.6415, 0.8997, 0.429], ["Sr", 0.4697, 0.0277, 0.631], ["O", 0.8203, 0.2177, 0.4441], ["Sr", 0.5167, 0.9482, 0.2836], ["O", 0.3802, 0.9697, 0.8094], ["O", 0.9962, 0.9067, 0.6843], ["Sr", 0.6454, 0.2486, 0.36], ["Ti", 0.1279, 0.5628, 0.4233], ["O", 0.6866, 0.4828, 0.6671], ["Sr", 0.2139, 0.2418, 0.6346], ["O", 0.2142, 0.1268, 0.107], ["O", 0.4994, 0.8231, 0.6105], ["O", 0.3913, 0.1945, 0.7188], ["O", 0.273, 0.5952, 0.4222], ["O", 0.4539, 0.7824, 0.3782], ["O", 0.6214, 0.8568, 0.9439], ["Ti", 0.3081, 0.0203, 0.143], ["O", 0.9622, 0.589, 0.173], ["O", 0.2863, 0.2593, 0.4183], ["O", 0.4501, 0.0005, 0.0901], ["Sr", 0.3277, 0.7172, 0.571], ["Ti", 0.436, 0.2653, 0.8367], ["Sr", 0.9545, 0.118, 0.7399], ["O", 0.0242, 0.2018, 0.2903], ["O", 0.6435, 0.6605, 0.4921], ["O", 0.7765, 0.4946, 0.4548], ["Ti", 0.6391, 0.5036, 0.5343], ["O", 0.9859, 0.0004, 0.0318], ["O", 0.6861, 0.9186, 0.1624], ["Ti", 0.5679, 0.6013, 0.0274]]}, "run_times": ["r²SCAN and HSE06 on the channel's crystal in our DFT code (8 atoms): 8 s on 16 vCPUs (Intel Xeon).", "melt, quench and vibrations of the glass with PET-MAD, 6 runs (103 atoms): 1,849 to 2,406 s each on 4 vCPUs (AMD EPYC).", "r²SCAN relaxation of the glass in our DFT code, 6 runs (103 atoms): 170 to 1,278 s each on 16 vCPUs (AMD EPYC, Intel Xeon).", "levels of the glass in our DFT code, once with HSE06 and twice with dielectric-dependent PBE0, 6 runs (103 atoms): 339 to 687 s each on 16 vCPUs (AMD EPYC, Intel Xeon).", "melt and quench of the insulator on the channel with PET-MAD, 10 runs (276 atoms): 1,218 to 10,679 s each on 16 vCPUs (AMD EPYC).", "r²SCAN relaxation of the stack in our DFT code, 10 runs (372 atoms): 248 to 856 s each on 16 vCPUs (AMD EPYC, Intel Xeon)."]}